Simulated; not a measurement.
{"film": "amorphous In–Ga oxide (In:Ga = 1:1)", "defect": "one N in place of an O", "method": "Plane-wave PAW DFT in our DFT code, at the one k-point (¼, ¼, ¼) and at the film's own fixed lattice. r²SCAN found the structures, with the middle of a smooth cutoff at 330 eV in the searches and then at 540 eV. HSE06, DD-PBE0 and HISS are single points at those structures, at 510 eV. DD-PBE0 has 1/ε∞ = 0.275 of exact exchange, by the film's calculated ε∞, and HISS is a double range-separated hybrid. An even number of electrons was relaxed without spin, and then tested for a lower magnetic state in r²SCAN, but not in the hybrids. \"HSE06, relaxed\" is no single point, but has each structure converged again in HSE06. At each charge DFT relaxed starting structures about the site. Where a first round of those gave a form of the wanted sort, with an even number of electrons, a learned potential proposed more. The lowest form of that sort was taken, which needn't be the lowest in the cell. Where hops were searched, it then settled, step by step, into any lower minimum that it reaches with its charge kept, either over less than 0.2 eV or, if that minimum is no hop away, by a way no higher than its lowest hop. The film wasn't annealed about it. At −1 it's the ion N³⁻ at the chosen O's site, or within 2.5 Å of it. At 0 that N has one hole, and at +1 it's bonded to a neighbouring O, wherever the two then lie. A lone N with two holes, or one that is bonded to several O, wasn't searched. A single hole counts as trapped if two atoms have at least 0.45 of its spin in r²SCAN, by Hirshfeld's moments. r²SCAN tends to spread a hole, and to distort the film too little about it. It may find none where a hybrid would, and the hybrids' single points may bind one too weakly. That, or a missed form, would make the correlation energy U too low. A formation energy has the Fermi level at the same method's conduction edge, counts N from ½N₂ and O from ½O₂ at rest, and has Kumagai and Oba's correction for a charge's images. A level (q/q′) is the Fermi level at which those charges' lowest forms tie. Unless they say otherwise, levels are counted from the same method's conduction edge in the perfect cell, with its atoms at rest, so a positive one is in the band. The valence edge is that cell's highest filled level, and a level under it means that the holes would rather be in the band. Two charges' forms may lie at different places, and what is calculated from both then includes the energy of that move. A site that has no such form, as one that traps nothing, has no value. Two sites that lead to one form count once. Each quantity is over the sites that have it in all the methods shown, if there are at least four, and a method that lacks over a fifth of its sites isn't shown. Any groups are by the metals about the defect's anion, or for a level or a filling about the O that was taken out.", "film's_making": "The film is modelled by 8 cubic, periodic and stoichiometric cells of 180 atoms, with no surface and no hydrogen of their own. A learned potential cooled each from a melt, at 10 K/ps from 1,900 to 700 K, at no pressure. r²SCAN relaxed the cells to zero pressure, though a cube keeps a shear stress of about 1 GPa, and aged them: it put a vacancy (neutral, and +2) or a proton at each O, or a hydride beside each metal atom, relaxed, undid that and relaxed again, and kept any form that was over 0.04 eV lower with no O–O or metal–metal bond. A wider search can still find lower ones. A sputtered or ALD film isn't made so, and its structure may differ.", "known_errors": {"levels": "At 30 sites of ten such defects in three compositions, r²SCAN's search was repeated with up to twice the starts and other random shakes. Of their 55 forms, 51 kept their energy within 0.05 eV. The other four differed by 0.3 to 0.5 eV (20 to 35% of r²SCAN's mean gap), two each way, so a search can miss a lower form. In cells four times as large, relaxed again in r²SCAN at the lower cutoff and with no new search, 55 formation energies moved by 0.13 eV, and 39 levels by 0.12 (root mean squares; both about 9% of that gap). Those of charged added O, of two holes and of two trapped electrons moved by up to 0.5. At the same structures, 16 r²SCAN levels differed in VASP by 0.04 eV, and 47 formation energies by 0.08 (root mean squares; 3 and 6% of that gap). From each method's conduction edge, 27 two-electron levels of added O, and of N, F or Cl in an O's place, lay on average 0.60 eV higher in r²SCAN than in the RPA with G₀W₀'s edge, and 0.42 higher in HSE06 (20 and 14% of G₀W₀'s gap). DD-PBE0's and HISS's differed from the RPA's by 2 and 4% of it (root mean squares)."}, "lab_check": {"levels": "No energy or level of this defect in an amorphous film was compared with a measurement, so those and their trends with composition are unchecked. In crystals, the enthalpies of making Zn₃N₂, GaN and InN from their metals' oxides and N₂, with O₂ given off, were compared with measured ones, at 298 K and with r²SCAN's harmonic modes. HSE06's were 8% too low (0.39 eV for each N; a root mean square), which misses our bar of 0.2 eV, DD-PBE0's 8%, r²SCAN's 6% and HISS's 3%. HSE06's changes between metals were off by 22% of the measured changes, within our bar of 50%. In crystalline ZnO, the (0/−1) level's depth under the conduction edge was compared with a measured optical threshold. HSE06's was 45% too shallow (0.95 eV), which misses our bar of 0.3 eV, r²SCAN's 72%, DD-PBE0's 30% and HISS's 27%, though a threshold can overstate a level's depth. There HSE06 puts most of the neutral form's hole on N, as is observed. The level's change between oxides is unchecked. HSE06's gap of amorphous InGaZnO₄ is 21% under measured ones, and DD-PBE0's and HISS's are 8 to 9% over."}, "density_g/cm³": 6.02, "sites": "16 in 8 cells, each an O that was chosen at random, apart from its cell's others", "mean_gap_eV": {"r²SCAN": 1.61, "HSE06": 2.66, "DD-PBE0": 3.6, "HISS": 3.63, "HSE06, relaxed": 2.71}, "sites_with_a_form_from_r²SCAN's_search,_by_charge": {"+1": 16, "0": 16, "−1": 16}, "sites_with_both_even_charges,_by_the_stablest_at_the_conduction_edge": {"r²SCAN": {"−1": 16}, "HSE06": {"−1": 16}, "DD-PBE0": {"−1": 16}, "HISS": {"−1": 16}, "HSE06, relaxed": {"−1": 16}}, "the level (+1/−1) from the conduction edge, in eV": {"sites": 16, "mean": {"r²SCAN": -0.58, "HSE06": -0.73, "DD-PBE0": -1.13, "HISS": -1.12, "HSE06, relaxed": -0.77}, "standard_deviation": {"r²SCAN": 0.34, "HSE06": 0.36, "DD-PBE0": 0.36, "HISS": 0.39, "HSE06, relaxed": 0.36}, "least": {"r²SCAN": -1.3, "HSE06": -1.47, "DD-PBE0": -1.88, "HISS": -1.91, "HSE06, relaxed": -1.5}, "most": {"r²SCAN": 0.0, "HSE06": -0.14, "DD-PBE0": -0.53, "HISS": -0.45, "HSE06, relaxed": -0.17}, "HSE06's_mean_by_the_metals": {"In2Ga": "-0.91 at 3 sites", "InGa2": "-0.69 at 7 sites"}}, "the level (+1/0) from the conduction edge, in eV": {"sites": 16, "mean": {"r²SCAN": -0.58, "HSE06": -0.61, "DD-PBE0": -1.04, "HISS": -1.16, "HSE06, relaxed": -0.65}, "standard_deviation": {"r²SCAN": 0.52, "HSE06": 0.56, "DD-PBE0": 0.57, "HISS": 0.64, "HSE06, relaxed": 0.56}, "least": {"r²SCAN": -1.61, "HSE06": -1.91, "DD-PBE0": -2.39, "HISS": -2.75, "HSE06, relaxed": -1.91}, "most": {"r²SCAN": 0.48, "HSE06": 0.42, "DD-PBE0": 0.01, "HISS": -0.07, "HSE06, relaxed": 0.39}, "HSE06's_mean_by_the_metals": {"In2Ga": "-1.14 at 3 sites", "InGa2": "-0.56 at 7 sites"}}, "the level (0/−1) from the conduction edge, in eV": {"sites": 16, "mean": {"r²SCAN": -0.59, "HSE06": -0.85, "DD-PBE0": -1.22, "HISS": -1.08, "HSE06, relaxed": -0.89}, "standard_deviation": {"r²SCAN": 0.34, "HSE06": 0.35, "DD-PBE0": 0.36, "HISS": 0.38, "HSE06, relaxed": 0.35}, "least": {"r²SCAN": -1.42, "HSE06": -1.74, "DD-PBE0": -2.13, "HISS": -2.09, "HSE06, relaxed": -1.77}, "most": {"r²SCAN": -0.12, "HSE06": -0.38, "DD-PBE0": -0.76, "HISS": -0.62, "HSE06, relaxed": -0.43}, "HSE06's_mean_by_the_metals": {"In2Ga": "-0.67 at 3 sites", "InGa2": "-0.82 at 7 sites"}}, "the level (+1/−1) over the valence edge, in eV": {"sites": 16, "mean": {"r²SCAN": 1.03, "HSE06": 1.92, "DD-PBE0": 2.46, "HISS": 2.51, "HSE06, relaxed": 1.94}, "standard_deviation": {"r²SCAN": 0.35, "HSE06": 0.37, "DD-PBE0": 0.38, "HISS": 0.41, "HSE06, relaxed": 0.36}, "least": {"r²SCAN": 0.41, "HSE06": 1.25, "DD-PBE0": 1.78, "HISS": 1.78, "HSE06, relaxed": 1.3}, "most": {"r²SCAN": 1.5, "HSE06": 2.44, "DD-PBE0": 2.98, "HISS": 3.11, "HSE06, relaxed": 2.45}, "HSE06's_mean_by_the_metals": {"In2Ga": "1.64 at 3 sites", "InGa2": "2.00 at 7 sites"}}, "the level (+1/0) over the valence edge, in eV": {"sites": 16, "mean": {"r²SCAN": 1.03, "HSE06": 2.04, "DD-PBE0": 2.56, "HISS": 2.47, "HSE06, relaxed": 2.07}, "standard_deviation": {"r²SCAN": 0.55, "HSE06": 0.59, "DD-PBE0": 0.6, "HISS": 0.67, "HSE06, relaxed": 0.58}, "least": {"r²SCAN": -0.19, "HSE06": 0.59, "DD-PBE0": 1.06, "HISS": 0.75, "HSE06, relaxed": 0.63}, "most": {"r²SCAN": 1.95, "HSE06": 2.98, "DD-PBE0": 3.51, "HISS": 3.5, "HSE06, relaxed": 3.02}, "HSE06's_mean_by_the_metals": {"In2Ga": "1.41 at 3 sites", "InGa2": "2.13 at 7 sites"}}, "the level (0/−1) over the valence edge, in eV": {"sites": 16, "mean": {"r²SCAN": 1.02, "HSE06": 1.8, "DD-PBE0": 2.37, "HISS": 2.55, "HSE06, relaxed": 1.82}, "standard_deviation": {"r²SCAN": 0.31, "HSE06": 0.33, "DD-PBE0": 0.34, "HISS": 0.37, "HSE06, relaxed": 0.32}, "least": {"r²SCAN": 0.38, "HSE06": 1.1, "DD-PBE0": 1.64, "HISS": 1.7, "HSE06, relaxed": 1.13}, "most": {"r²SCAN": 1.63, "HSE06": 2.42, "DD-PBE0": 2.99, "HISS": 3.14, "HSE06, relaxed": 2.41}, "HSE06's_mean_by_the_metals": {"In2Ga": "1.88 at 3 sites", "InGa2": "1.87 at 7 sites"}}, "the correlation energy U, which is the second electron's level less the first's, in eV": {"sites": 16, "mean": {"r²SCAN": -0.01, "HSE06": -0.24, "DD-PBE0": -0.18, "HISS": 0.08, "HSE06, relaxed": -0.25}, "standard_deviation": {"r²SCAN": 0.56, "HSE06": 0.61, "DD-PBE0": 0.63, "HISS": 0.7, "HSE06, relaxed": 0.6}, "least": {"r²SCAN": -0.96, "HSE06": -1.13, "DD-PBE0": -1.07, "HISS": -0.89, "HSE06, relaxed": -1.13}, "most": {"r²SCAN": 1.45, "HSE06": 1.51, "DD-PBE0": 1.62, "HISS": 2.13, "HSE06, relaxed": 1.47}, "HSE06's_mean_by_the_metals": {"In2Ga": "0.47 at 3 sites", "InGa2": "-0.26 at 7 sites"}}, "the formation energy at charge +1, in eV": {"sites": 16, "mean": {"r²SCAN": 5.2, "HSE06": 5.3, "DD-PBE0": 5.73, "HISS": 5.92, "HSE06, relaxed": 5.33}, "standard_deviation": {"r²SCAN": 0.55, "HSE06": 0.59, "DD-PBE0": 0.6, "HISS": 0.67, "HSE06, relaxed": 0.59}, "least": {"r²SCAN": 4.24, "HSE06": 4.37, "DD-PBE0": 4.8, "HISS": 4.93, "HSE06, relaxed": 4.39}, "most": {"r²SCAN": 6.21, "HSE06": 6.55, "DD-PBE0": 7.04, "HISS": 7.46, "HSE06, relaxed": 6.55}}, "the formation energy at charge 0, in eV": {"sites": 16, "mean": {"r²SCAN": 4.63, "HSE06": 4.69, "DD-PBE0": 4.69, "HISS": 4.76, "HSE06, relaxed": 4.68}, "standard_deviation": {"r²SCAN": 0.17, "HSE06": 0.17, "DD-PBE0": 0.17, "HISS": 0.18, "HSE06, relaxed": 0.17}, "least": {"r²SCAN": 4.25, "HSE06": 4.32, "DD-PBE0": 4.32, "HISS": 4.38, "HSE06, relaxed": 4.32}, "most": {"r²SCAN": 4.93, "HSE06": 4.97, "DD-PBE0": 4.98, "HISS": 5.07, "HSE06, relaxed": 4.97}, "HSE06's_mean_by_the_metals": {"In2Ga": "4.72 at 4 sites", "InGa2": "4.67 at 9 sites"}}, "the formation energy at charge −1, in eV": {"sites": 16, "mean": {"r²SCAN": 4.04, "HSE06": 3.83, "DD-PBE0": 3.47, "HISS": 3.68, "HSE06, relaxed": 3.79}, "standard_deviation": {"r²SCAN": 0.33, "HSE06": 0.34, "DD-PBE0": 0.34, "HISS": 0.37, "HSE06, relaxed": 0.33}, "least": {"r²SCAN": 3.35, "HSE06": 3.08, "DD-PBE0": 2.69, "HISS": 2.82, "HSE06, relaxed": 3.05}, "most": {"r²SCAN": 4.45, "HSE06": 4.24, "DD-PBE0": 3.87, "HISS": 4.11, "HSE06, relaxed": 4.2}, "HSE06's_mean_by_the_metals": {"In2Ga2": "3.75 at 5 sites", "InGa3": "3.84 at 5 sites"}}, "the energy of filling the same site's vacancy from ½N₂, from charge 0 to −1, with electrons at the conduction edge, in eV": {"sites": 13, "mean": {"r²SCAN": 0.4, "HSE06": 0.35, "DD-PBE0": -0.09, "HISS": -0.32, "HSE06, relaxed": 0.31}, "standard_deviation": {"r²SCAN": 0.53, "HSE06": 0.55, "DD-PBE0": 0.56, "HISS": 0.63, "HSE06, relaxed": 0.55}, "least": {"r²SCAN": -0.38, "HSE06": -0.52, "DD-PBE0": -1.01, "HISS": -1.45, "HSE06, relaxed": -0.51}, "most": {"r²SCAN": 1.22, "HSE06": 1.19, "DD-PBE0": 0.77, "HISS": 0.6, "HSE06, relaxed": 1.15}}, "the energy of filling the same site's vacancy from ½N₂, from charge +2 to −1, with electrons at the conduction edge, in eV": {"sites": 13, "mean": {"r²SCAN": 0.66, "HSE06": 0.23, "DD-PBE0": -0.99, "HISS": -1.07, "HSE06, relaxed": 0.11}, "standard_deviation": {"r²SCAN": 0.95, "HSE06": 0.98, "DD-PBE0": 0.99, "HISS": 1.09, "HSE06, relaxed": 0.98}, "least": {"r²SCAN": -1.13, "HSE06": -1.59, "DD-PBE0": -2.84, "HISS": -3.0, "HSE06, relaxed": -1.72}, "most": {"r²SCAN": 1.95, "HSE06": 1.42, "DD-PBE0": 0.2, "HISS": 0.21, "HSE06, relaxed": 1.3}, "HSE06's_mean_by_the_metals": {"In2Ga": "0.39 at 3 sites", "InGa2": "0.49 at 4 sites"}}}